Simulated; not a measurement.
{"formula": "AlSb2S4Cl", "space_group": "C2/m", "property": "Mössbauer parameters", "of": {"nucleus": "121Sb"}, "method": {"name": "r²SCAN+rVV10", "program": "dft", "known_error": "In our tests its isomer shifts missed 16 measured ones by 0.5 mm/s on average, and its quadrupole couplings missed 83 measured ones of various elements, three of them Sb's, by 10% in the median."}, "notes": ["The parameters are for atoms at rest. Velocities are for the γ ray of 37.13 keV. The coupling is eQVzz, for the ground level's tabulated quadrupole moment Q of −543 mb (Stone, IAEA, INDC(NDS)-0833, 2021). A site's number counts its element's sites in the structure's order.", "The isomer shift is against InSb, from the density at the nucleus by a straight line that is fitted to the measured shifts of 16 sites. In our tests that line put InSb itself at +0.47 mm/s, and not at zero. How well it ranks similar crystals hasn't been tested.", "Spin–orbit coupling is left out, which can move the gradients at and beside Sb. In our tests it moved some heavy elements' by next to nothing, and Bi's in Bi₂Se₃ by over half.", "The remaining notes are on the crystal's structure and ground state.", "The gap in r²SCAN+rVV10 is typically 20 to 30% too narrow, by our tests."], "structure": {"cell": {"a": 19.857, "b": 3.713, "c": 11.397, "beta": 120.03}, "sites": [["Al", "4i", 0.1698, 0, 0.4436], ["Sb", "4i", 0.2032, 0, 0.098], ["Sb", "4i", 0.46, 0, 0.2359], ["S", "4i", 0.0487, 0, 0.2366], ["S", "4i", 0.1791, 0, 0.862], ["S", "4i", 0.2891, 0, 0.6424], ["S", "4i", 0.4061, 0, 0.9871], ["Cl", "4i", 0.3787, 0, 0.4653]], "relaxed_in": "r²SCAN+rVV10", "starting_structure": "a calculated one from the Open Quantum Materials Database"}, "values": {"sites": {"Sb1": {"isomer_shift_mm_per_s": -6.72, "quadrupole_coupling_mm_per_s": 7.77, "Vzz_1e21_V_per_m2": -17.7, "asymmetry": 0.12, "Vzz_axis": "at 17° to its shortest bond (to S)"}, "Sb2": {"isomer_shift_mm_per_s": -5.68, "quadrupole_coupling_mm_per_s": 9.81, "Vzz_1e21_V_per_m2": -22.4, "asymmetry": 0.2, "Vzz_axis": "at 32° to its shortest bond (to S)"}}, "mean_isomer_shift_mm_per_s": -6.2}, "ground_state": {"method": "r²SCAN+rVV10", "program": "dft", "energy_above_hull_meV_per_atom": 23, "magnetic_order": "none"}, "notes_on_the_results": {"notes": ["By Löwdin's projections, Sb1's valence shell holds 1.88 s and 2.33 p electrons, of which the p orbital along the axis of Vzz holds 0.85 electrons, and the two across it 0.74 each on average; Sb2's valence shell holds 1.85 s and 2.37 p electrons, of which the p orbital along the axis of Vzz holds 0.91 electrons, and the two across it 0.73 each on average. These counts move charge from anions to cations, so they compare only between sites with like neighbours, and to about 0.03 electron. In our tests an imbalance of under 0.2 electron followed the gradient poorly. In a few test crystals an s electron was worth about −19 mm/s of shift, and a p electron +1."]}, "run_times": {"this_property": ["r²SCAN+rVV10 single point with electric field gradients (16 atoms, 120 k-points): 12 s on 16 vCPUs (Intel Xeon).", "r²SCAN+rVV10 single point (16 atoms, 120 k-points): 24 s on 16 vCPUs (Intel Xeon).", "Together these used 9.6 vCPU-minutes."]}}